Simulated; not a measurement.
{"formula": "Hf6C5", "space_group": "C2/m", "property": "surface energy and work function", "of": {"face": "(0 1 0)", "termination": "half a plane of Hf2C, with Hf2C2 at 1.68 Å beneath it as cut"}, "method": {"name": "r²SCAN on a slab", "program": "dft", "known_error": "In our r²SCAN tests, work functions were 0.2 eV too low on average and up to 0.7 (37 faces of 16 crystals), and five elements' mean surface energies within 21% of measurement; compounds' are untested."}, "notes": ["The surface stress is rough: in our test on one face of a metal, it went from 0.8 to 1.9 N/m with the mesh and the thickness.", "The cut leaves half of one plane on each side, and a face that ends in a whole plane can have very different values.", "The cut breaks 45.9 Hf–Hf (3.21 to 3.43 Å) and 19.7 Hf–C (2.33 to 2.34 Å) bonds per nm², for the two new faces together.", "The slab is bare and stoichiometric. A learned potential (PET-OMat) chose its cut and starting positions, from which r²SCAN relaxed it. A reconstruction may have been missed, and no other thickness was tried.", "The values leave out spin–orbit coupling."], "structure": {"cell": {"a": 5.69, "b": 9.835, "c": 5.692, "beta": 109.53}, "sites": [["Hf", "4i", 0.2396, 0, 0.7618], ["Hf", "8j", 0.2408, 0.1738, 0.2462], ["C", "2a", 0, 0, 0], ["C", "4g", 0, 0.3321, 0], ["C", "4h", 0, 0.1668, 0.5]], "relaxed_in": "r²SCAN", "starting_structure": "a calculated one, made by putting other elements into a structure from the Materials Project or the Crystallography Open Database and relaxing it with the learned potential PET-OMat", "slab": {"atoms": 66, "thickness_A": 14.8, "surface_cell": {"a": 6.57, "b": 9.3, "gamma": 90.0}}}, "values": {"surface_energy_J_per_m2": 2.66, "work_function_eV": 2.96, "tensile_surface_stress_averaged_over_directions_N_per_m": 0.3, "outer_atoms_move_out_from_slab_middle_A": {"Hf": -0.2, "C": -0.17}}, "ground_state": {"method": "r²SCAN", "program": "dft", "energy_above_hull_meV_per_atom": 0, "magnetic_order": "none"}, "run_times": {"this_property": ["The learned potential PET-OMat, first guess at the structure, which DFT may not use (11 atoms): 11 s on 4 vCPUs (AMD EPYC).", "The learned potential PET-OMat, screening and relaxations of candidate slabs, 3 runs (at most 112 atoms): from 35 s (1 face) to 5.3 min (17 faces) on 16 vCPUs, summing to 6.9 min.", "r²SCAN relaxation in a fixed cell, 3 runs (cell with vacuum): from 73 s (55 atoms, 20 k-points, 6 steps) to 2.5 min (66 atoms, 24 k-points, 5 steps) on 16 vCPUs, summing to 5.1 min.", "r²SCAN single point, 4 runs: from 94 s (55 atoms, 54 k-points, cell with vacuum) to 3.5 min (66 atoms, 54 k-points, cell with vacuum) on 16 vCPUs, summing to 8.8 min.", "r²SCAN single point (11 atoms, 1,512 k-points): 6.4 min on 4 vCPUs (Intel Xeon Platinum 8175M).", "r²SCAN single point (11 atoms, 1,344 k-points): 3.0 min on 4 vCPUs (Intel Xeon 6975P-C).", "Together these used 6.2 vCPU-hours.", "These runs were for 3 cuts of its faces together."]}}